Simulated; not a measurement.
{"material": "IrSi on In₂AsP(001)", "family": "semiconductors under one contact", "design": {"semiconductor": "In2AsP", "face": "(001)", "contact": "IrSi"}, "name": "IrSi on In₂AsP(001)", "semiconductor": "In2AsP", "semiconductor_face": "(001)", "contact": "IrSi", "contact_structure": "MnP type", "contact_space_group": "Pnma", "spin": "none, so any magnetic order is left out", "terminating_element": null, "segregated_element": null, "method": "Periodic cells of alternating semiconductor and contact, each with two interfaces and its own orientation of the contact, which takes the strain. The learned potential PET-MAD chose each cell's endings and arrangement. Our DFT code then relaxed all but the semiconductor's middle in r²SCAN (PAW, 480 eV). A barrier joins r²SCAN's Fermi level to the bulk's HSE06 band edges through the electrostatic potential in that middle, with spin–orbit coupling in the valence edge. It and the interface energy are means of the cell's two interfaces. The interface energy is against the bulk semiconductor and the strained contact, whose strain energy is the learned potential's, at the chemical potentials given, which are in the middle of any range that is left free, and against the pure element for any added atoms. That with no reservoir has each cell at the potentials that favour it least, of those that the two crystals allow with the difference between the two mixed elements held as given. A relaxation has settled once its forces are under 0.12 eV/Å and the next step promises under 0.03 eV, or once they are under 0.35 eV/Å and two steps have gained under 0.03 eV.", "check_against_measurements": {"summary": "The calculated electron barriers were compared with 84 published values, for cleanly laid metals and a few silicides on 16 semiconductors, and their difference between two semiconductors under one contact was 0.42 eV off (root mean square), or 0.38 eV without two partly finished cases. Diamond, SiC, GaN and ZnO were then set aside, as their barriers had been 0.6 to 1.2 eV off in separate checks of changing the contact, and on the other eleven it was 0.30 eV off, against 0.58 eV for predicting none, with barriers that were 0.16 eV too low on average, and nearly 0.4 eV on ZnS, ZnTe and CdTe. The difference between two contacts on one III–V crystal was worse than predicting none, and so was that between two nitrides or other such compounds on Si or Ge. On Ge, counting a later comparison, six of the seven contacts that were calculated under 0.35 eV measure 0.49 to 0.60. The ordered alloys, InAs, GaSb, AlSb, AlP, BP, BAs, BeTe, CdSe, the polar faces of CdS, compound contacts on any of these but Si and Ge, hole barriers, interface energies and the effect of changing the face are unchecked.", "properties": {"electron barrier": {"bar": "missed, with an error in a change of 0.42 eV, against a bar of 0.40 and 1.50 for predicting no change, once two partly finished cases are counted", "least_change_taken_as_resolved": "0.45 eV"}}, "failed": {"a barrier's change between two contacts on one III–V crystal": "an error in a change of 0.22 eV, against a bar of 0.40 and 0.17 for predicting no change", "a barrier's change between two nitrides or other such compounds on Si or Ge": "an error in a change of 0.36 eV, against a bar of 0.40 and 0.26 for predicting no change"}}, "notes": ["arsenic's chemical potential is against its layers as r²SCAN relaxed them, which lie much further apart than in grey arsenic", "every interface is clean and at 0 K; the search lets the outer 3 to 4 Å of each crystal mix, which for a reactive metal can take up most or all of the contact, as that may be only 11 Å thick", "the search is short and can miss the lowest arrangement, and the barriers have no image lowering or band bending", "the k-mesh is shifted to leave out the zone's centre, so states at a band's very edge aren't sampled; a negative barrier means that the Fermi level lies in the band, and its size is rough", "VASP supplied the band edges' small steps from the k-mesh to the true extrema, and the spin–orbit shift", "the two mixed elements' chemical potentials differ as the energies of formation of InAs and InP do, or as nearly as the contact allows", "In₂AsP is an ordered crystal, which stands for the alloy with equal parts"], "caution": "Some of these results are doubtful; see the notes after them.", "electron_barrier_eV": 0.05, "hole_barrier_eV": 0.7, "hse06_band_gap_eV": 0.75, "interface_energy_J_per_m2": 1.15, "interface_energy_with_no_reservoir_J_per_m2": 1.35, "values_are": "means over the cells", "cells_without_a_result": 0, "barrier_standard_error_eV": 0.1, "barrier_standard_error_is": "from the 0.14 eV by which such a contact's cells usually scatter", "chemical_potentials_against_the_elements_eV": {"In": -0.37, "As": -0.39, "P": -0.37, "Ir": -0.73, "Si": -0.73}, "cells": [{"contact_face": "(101)", "contact_strains_percent": [1.5, -2.1], "area_angstrom2": 108.3, "formula": "As30In55Ir56P29Si51", "electron_barrier_eV": -0.0, "hole_barrier_eV": 0.75, "interface_energy_J_per_m2": 1.12, "k_mesh": [4, 2, 1], "largest_force_eV_per_angstrom": 0.04, "relaxation_settled": true, "thickest_mixed_layer_angstrom": 0.2, "contact_atoms": 107, "contact_atoms_over_3.6_angstrom_from_the_semiconductors": 68, "structure_from_the_learned_potential": {"lattice_angstrom": [[8.495, 0.0, 0.0], [0.0, 12.744, 0.0], [-0.493, -3.994, 42.392]], "species": ["Si", "Si", "Si", "Si", "Si", "Si", "Si", "Si", "Ir", "Ir", "Ir", "Ir", "Ir", "Ir", "Ir", "Ir", "Ir", "Ir", "Ir", "Ir", "Ir", "Si", "Si", "Ir", "Ir", "Si", "Si", "Ir", "P", "P", "P", "P", "In", "In", "In", "In", "In", "In", "As", "As", "As", "As", "As", "As", "In", "In", "In", "In", "In", "In", "P", "P", "P", "P", "P", "P", "In", "In", "In", "In", "In", "In", "As", "As", "As", "As", "As", "As", "In", "In", "In", "In", "In", "In", "P", "P", "P", "P", "P", "P", "In", "In", "In", "In", "In", "In", "As", "As", "As", "As", "As", "As", "In", "In", "In", "In", "In", "In", "P", "P", "P", "P", "P", "P", "In", "In", "In", "In", "In", "In", "As", "As", "As", "As", "As", "As", "In", "In", "In", "In", "In", "In", "P", "P", "P", "P", "P", "P", "In", "In", "In", "In", "In", "In", "As", "As", "As", "As", "As", "As", "P", "Ir", "Ir", "In", "Ir", "Ir", "Ir", "Ir", "Ir", "Ir", "Si", "Si", "Si", "Si", "Si", "Si", "Si", "Si", "Si", "Si", "Si", "Si", "Si", "Si", "Si", "Ir", "Ir", "Ir", "Ir", "Ir", "Ir", "Ir", "Ir", "Ir", "Ir", "Ir", "Ir", "Ir", "Ir", "Ir", "Ir", "Si", "Si", "Si", "Si", "Si", "Si", "Si", "Si", "Si", "Si", "Si", "Si", "Si", "Si", "Si", "Si", "Ir", "Ir", "Ir", "Ir", "Ir", "Ir", "Ir", "Ir", "Ir", "Ir", "Ir", "Ir", "Ir", "Ir", "Ir", "Ir", "Si", "Si", "Si", "Si", "Si", "Si", "Si", "Si"], "cartesian_positions_angstrom": [[8.446, 8.509, -16.717], [-0.029, 2.128, -16.976], [8.471, 11.663, -16.784], [8.48, 5.348, -16.759], [4.697, 2.126, -16.423], [4.84, 5.233, -16.222], [4.823, 11.778, -16.257], [4.838, 8.51, -16.093], [2.231, 2.116, -16.245], [2.384, 11.555, -16.14], [2.393, 5.468, -16.119], [6.598, 6.849, -16.012], [6.587, 10.178, -16.024], [2.401, 8.515, -15.987], [6.625, 3.562, -16.057], [6.614, 0.683, -16.068], [4.064, 0.63, -14.545], [4.059, 3.621, -14.55], [0.114, 5.576, -14.386], [0.107, 11.445, -14.4], [0.005, 8.52, -14.295], [1.776, 0.442, -14.389], [1.768, 3.814, -14.396], [4.353, 6.726, -14.232], [4.346, 10.305, -14.236], [1.986, 6.92, -14.149], [1.982, 10.11, -14.156], [0.172, 2.12, -14.288], [6.414, 2.116, -14.214], [6.748, 6.793, -13.709], [6.744, 10.229, -13.72], [4.78, 2.131, -12.857], [4.242, 8.515, -12.171], [4.186, 4.903, -12.134], [4.179, 12.11, -12.124], [8.425, 0.231, -12.134], [8.435, 4.024, -12.137], [8.493, 8.506, -11.66], [6.312, 12.712, -10.575], [6.318, 4.292, -10.58], [2.101, 4.269, -10.567], [2.092, 12.725, -10.564], [2.246, 8.498, -10.391], [6.248, 8.504, -10.395], [6.384, 10.672, -8.924], [6.336, 2.132, -9.01], [6.383, 6.333, -8.927], [2.113, 10.682, -8.923], [2.153, 2.128, -8.993], [2.113, 6.313, -8.924], [8.495, 10.62, -7.501], [8.495, 2.124, -7.501], [8.495, 6.372, -7.501], [4.247, 10.62, -7.501], [4.247, 2.124, -7.501], [4.247, 6.372, -7.501], [0.0, 0.0, -6.048], [0.0, 4.248, -6.048], [0.0, 8.496, -6.048], [4.247, 0.0, -6.048], [4.247, 4.248, -6.048], [4.247, 8.496, -6.048], [6.371, 12.744, -4.501], [6.371, 4.248, -4.501], [6.371, 8.496, -4.501], [2.124, 12.744, -4.501], [2.124, 4.248, -4.501], [2.124, 8.496, -4.501], [6.371, 10.62, -2.952], [6.371, 2.124, -2.952], [6.371, 6.372, -2.952], [2.124, 10.62, -2.952], [2.124, 2.124, -2.952], [2.124, 6.372, -2.952], [8.495, 10.62, -1.5], [8.495, 2.124, -1.5], [8.495, 6.372, -1.5], [4.247, 10.62, -1.5], [4.247, 2.124, -1.5], [4.247, 6.372, -1.5], [0.0, 0.0, -0.047], [0.0, 4.248, -0.047], [0.0, 8.496, -0.047], [4.247, 0.0, -0.047], [4.247, 4.248, -0.047], [4.247, 8.496, -0.047], [6.371, 12.744, 1.5], [6.371, 4.248, 1.5], [6.371, 8.496, 1.5], [2.124, 12.744, 1.5], [2.124, 4.248, 1.5], [2.124, 8.496, 1.5], [6.371, 10.62, 3.048], [6.371, 2.124, 3.048], [6.371, 6.372, 3.048], [2.124, 10.62, 3.048], [2.124, 2.124, 3.048], [2.124, 6.372, 3.048], [8.495, 10.62, 4.501], [8.495, 2.124, 4.501], [8.495, 6.372, 4.501], [4.247, 10.62, 4.501], [4.247, 2.124, 4.501], [4.247, 6.372, 4.501], [0.0, 0.0, 5.954], [0.0, 4.248, 5.954], [0.0, 8.496, 5.954], [4.247, 0.0, 5.954], [4.247, 4.248, 5.954], [4.247, 8.496, 5.954], [6.371, 12.744, 7.501], [6.371, 4.248, 7.501], [6.371, 8.496, 7.501], [2.124, 12.744, 7.501], [2.124, 4.248, 7.501], [2.124, 8.496, 7.501], [6.368, 10.624, 9.028], [6.38, 2.12, 9.013], [6.367, 6.362, 9.077], [2.136, 10.626, 9.071], [2.098, 2.137, 9.027], [2.11, 6.362, 9.053], [4.25, 2.139, 10.416], [8.48, 2.139, 10.468], [8.468, 10.604, 10.499], [0.016, 6.304, 10.545], [4.213, 6.338, 10.537], [4.293, 10.661, 10.553], [8.323, 0.011, 11.93], [4.29, 8.494, 11.966], [8.446, 8.462, 11.966], [4.214, 0.097, 11.972], [4.346, 4.177, 11.994], [8.419, 4.189, 12.073], [2.152, 3.477, 13.375], [2.122, 8.736, 13.431], [6.312, 0.883, 13.497], [6.362, 8.03, 13.561], [1.978, 12.591, 13.585], [6.345, 4.458, 13.756], [7.862, 10.732, 14.385], [1.801, 10.516, 15.198], [1.98, 1.719, 15.267], [3.952, 12.293, 15.425], [6.288, 6.37, 15.369], [6.293, 2.577, 15.351], [6.587, 12.357, 15.578], [2.122, 7.655, 15.599], [2.128, 4.587, 15.54], [6.371, 9.348, 15.656], [3.944, 6.146, 15.629], [3.963, 2.951, 15.65], [3.911, 9.296, 15.822], [0.184, 6.131, 15.986], [0.491, 12.507, 16.088], [0.106, 2.937, 16.021], [0.24, 9.244, 16.482], [6.716, 4.483, 16.98], [6.9, 1.256, 17.265], [6.814, 7.668, 17.311], [6.863, 10.908, 17.422], [3.142, 1.359, 17.63], [3.181, 7.634, 17.804], [3.117, 4.506, 17.706], [3.21, 10.918, 18.028], [0.593, 4.479, 17.859], [0.771, 1.436, 17.907], [0.858, 11.03, 17.985], [4.965, 2.904, 17.892], [4.981, 6.004, 17.935], [4.953, 12.564, 18.033], [0.703, 7.465, 18.01], [4.93, 9.301, 18.071], [6.938, 7.605, 19.695], [7.039, 10.917, 19.742], [6.982, 1.401, 19.662], [6.928, 4.456, 19.641], [2.703, 5.985, 19.672], [2.675, 9.158, 19.742], [2.709, 12.669, 19.721], [2.718, 2.988, 19.652], [0.244, 6.011, 19.878], [0.243, 9.237, 19.848], [0.282, 12.542, 19.888], [0.295, 2.954, 19.835], [5.076, 6.017, 20.355], [5.114, 9.248, 20.494], [5.085, 12.556, 20.423], [5.079, 2.952, 20.33], [3.167, 7.598, 21.438], [3.101, 10.909, 21.332], [3.185, 1.422, 21.468], [3.175, 4.484, 21.475], [7.975, 7.628, 21.914], [8.056, 10.898, 22.0], [7.976, 1.391, 21.91], [7.913, 4.483, 21.895], [5.529, 7.532, 22.119], [5.57, 10.95, 22.095], [5.549, 1.453, 22.121], [5.505, 4.469, 22.158], [1.265, 6.001, 22.128], [1.258, 9.193, 22.138], [1.286, 12.602, 22.153], [1.282, 2.975, 22.138], [3.313, 7.635, 23.849], [3.29, 10.899, 23.787], [3.335, 1.378, 23.877], [3.273, 4.498, 23.913], [7.503, 6.02, 23.889], [7.476, 9.141, 23.832], [7.496, 12.639, 23.849], [7.51, 2.992, 23.896], [5.07, 6.066, 24.13], [5.062, 9.268, 23.966], [5.081, 12.5, 24.021], [5.08, 2.945, 24.155], [1.38, 6.031, 24.541], [1.401, 9.198, 24.527], [1.405, 12.569, 24.558], [1.382, 2.989, 24.556]]}, "structure_relaxed_in_r2scan": {"lattice_angstrom": [[8.495, 0.0, 0.0], [0.0, 12.744, 0.0], [-0.44, -4.013, 42.449]], "species": ["Si", "Si", "Si", "Si", "Si", "Si", "Si", "Si", "Ir", "Ir", "Ir", "Ir", "Ir", "Ir", "Ir", "Ir", "Ir", "Ir", "Ir", "Ir", "Ir", "Si", "Si", "Ir", "Ir", "Si", "Si", "Ir", "P", "P", "P", "P", "In", "In", "In", "In", "In", "In", "As", "As", "As", "As", "As", "As", "In", "In", "In", "In", "In", "In", "P", "P", "P", "P", "P", "P", "In", "In", "In", "In", "In", "In", "As", "As", "As", "As", "As", "As", "In", "In", "In", "In", "In", "In", "P", "P", "P", "P", "P", "P", "In", "In", "In", "In", "In", "In", "As", "As", "As", "As", "As", "As", "In", "In", "In", "In", "In", "In", "P", "P", "P", "P", "P", "P", "In", "In", "In", "In", "In", "In", "As", "As", "As", "As", "As", "As", "In", "In", "In", "In", "In", "In", "P", "P", "P", "P", "P", "P", "In", "In", "In", "In", "In", "In", "As", "As", "As", "As", "As", "As", "P", "Ir", "Ir", "In", "Ir", "Ir", "Ir", "Ir", "Ir", "Ir", "Si", "Si", "Si", "Si", "Si", "Si", "Si", "Si", "Si", "Si", "Si", "Si", "Si", "Si", "Si", "Ir", "Ir", "Ir", "Ir", "Ir", "Ir", "Ir", "Ir", "Ir", "Ir", "Ir", "Ir", "Ir", "Ir", "Ir", "Ir", "Si", "Si", "Si", "Si", "Si", "Si", "Si", "Si", "Si", "Si", "Si", "Si", "Si", "Si", "Si", "Si", "Ir", "Ir", "Ir", "Ir", "Ir", "Ir", "Ir", "Ir", "Ir", "Ir", "Ir", "Ir", "Ir", "Ir", "Ir", "Ir", "Si", "Si", "Si", "Si", "Si", "Si", "Si", "Si"], "cartesian_positions_angstrom": [[8.42, 8.516, -16.76], [-0.061, 2.119, -17.049], [8.432, 11.674, -16.82], [8.455, 5.36, -16.784], [4.65, 2.13, -16.497], [4.791, 5.217, -16.278], [4.764, 11.794, -16.347], [4.826, 8.51, -16.17], [2.221, 2.105, -16.315], [2.316, 11.597, -16.202], [2.338, 5.444, -16.171], [6.565, 6.806, -16.058], [6.543, 10.236, -16.081], [2.361, 8.53, -16.02], [6.583, 3.548, -16.141], [6.556, 0.685, -16.176], [4.061, 0.562, -14.601], [4.024, 3.669, -14.602], [0.135, 5.621, -14.388], [0.119, 11.437, -14.41], [-0.041, 8.558, -14.329], [1.774, 0.452, -14.402], [1.713, 3.789, -14.428], [4.371, 6.825, -14.243], [4.367, 10.212, -14.237], [1.99, 6.943, -14.202], [1.988, 10.116, -14.21], [0.128, 2.075, -14.352], [6.344, 2.101, -14.272], [6.766, 6.817, -13.75], [6.752, 10.236, -13.773], [4.754, 2.13, -12.888], [4.294, 8.515, -12.131], [4.138, 4.882, -12.189], [4.149, 12.129, -12.171], [8.419, 0.292, -12.171], [8.415, 3.96, -12.208], [8.561, 8.502, -11.684], [6.293, 12.725, -10.608], [6.29, 4.267, -10.629], [2.071, 4.263, -10.589], [2.078, 12.726, -10.575], [2.289, 8.492, -10.372], [6.31, 8.495, -10.384], [6.388, 10.693, -8.941], [6.327, 2.132, -9.022], [6.388, 6.29, -8.947], [2.111, 10.698, -8.925], [2.163, 2.131, -9.003], [2.111, 6.282, -8.928], [8.495, 10.62, -7.501], [8.495, 2.124, -7.501], [8.495, 6.372, -7.501], [4.247, 10.62, -7.501], [4.247, 2.124, -7.501], [4.247, 6.372, -7.501], [0.0, 0.0, -6.048], [0.0, 4.248, -6.048], [0.0, 8.496, -6.048], [4.247, 0.0, -6.048], [4.247, 4.248, -6.048], [4.247, 8.496, -6.048], [6.371, 12.744, -4.501], [6.371, 4.248, -4.501], [6.371, 8.496, -4.501], [2.124, 12.744, -4.501], [2.124, 4.248, -4.501], [2.124, 8.496, -4.501], [6.371, 10.62, -2.952], [6.371, 2.124, -2.952], [6.371, 6.372, -2.952], [2.124, 10.62, -2.952], [2.124, 2.124, -2.952], [2.124, 6.372, -2.952], [8.495, 10.62, -1.5], [8.495, 2.124, -1.5], [8.495, 6.372, -1.5], [4.247, 10.62, -1.5], [4.247, 2.124, -1.5], [4.247, 6.372, -1.5], [0.0, 0.0, -0.047], [0.0, 4.248, -0.047], [0.0, 8.496, -0.047], [4.247, 0.0, -0.047], [4.247, 4.248, -0.047], [4.247, 8.496, -0.047], [6.371, 12.744, 1.5], [6.371, 4.248, 1.5], [6.371, 8.496, 1.5], [2.124, 12.744, 1.5], [2.124, 4.248, 1.5], [2.124, 8.496, 1.5], [6.371, 10.62, 3.048], [6.371, 2.124, 3.048], [6.371, 6.372, 3.048], [2.124, 10.62, 3.048], [2.124, 2.124, 3.048], [2.124, 6.372, 3.048], [8.495, 10.62, 4.501], [8.495, 2.124, 4.501], [8.495, 6.372, 4.501], [4.247, 10.62, 4.501], [4.247, 2.124, 4.501], [4.247, 6.372, 4.501], [0.0, 0.0, 5.954], [0.0, 4.248, 5.954], [0.0, 8.496, 5.954], [4.247, 0.0, 5.954], [4.247, 4.248, 5.954], [4.247, 8.496, 5.954], [6.371, 12.744, 7.501], [6.371, 4.248, 7.501], [6.371, 8.496, 7.501], [2.124, 12.744, 7.501], [2.124, 4.248, 7.501], [2.124, 8.496, 7.501], [6.352, 10.63, 9.039], [6.367, 2.111, 9.023], [6.357, 6.363, 9.087], [2.121, 10.626, 9.078], [2.087, 2.142, 9.038], [2.087, 6.36, 9.061], [4.235, 2.176, 10.44], [8.463, 2.129, 10.489], [8.455, 10.62, 10.507], [-0.007, 6.351, 10.566], [4.198, 6.34, 10.534], [4.268, 10.662, 10.565], [8.361, 0.002, 11.968], [4.226, 8.485, 11.96], [8.395, 8.51, 12.01], [4.197, 0.118, 11.96], [4.278, 4.218, 12.039], [8.371, 4.212, 12.041], [2.073, 3.502, 13.359], [2.094, 8.724, 13.457], [6.303, 0.795, 13.498], [6.286, 8.082, 13.562], [2.028, 12.567, 13.695], [6.334, 4.475, 13.782], [7.995, 10.659, 14.447], [1.893, 10.476, 15.248], [2.055, 1.758, 15.242], [4.074, 12.146, 15.479], [6.357, 6.408, 15.346], [6.384, 2.518, 15.272], [6.707, 12.323, 15.598], [2.168, 7.648, 15.638], [2.177, 4.593, 15.559], [6.441, 9.319, 15.696], [4.013, 6.146, 15.687], [4.059, 3.005, 15.668], [3.988, 9.28, 15.894], [0.27, 6.117, 15.93], [0.556, 12.488, 16.17], [0.21, 3.014, 16.018], [0.333, 9.239, 16.567], [6.82, 4.521, 17.044], [6.985, 1.282, 17.248], [6.913, 7.635, 17.332], [6.875, 10.896, 17.451], [3.206, 1.4, 17.59], [3.211, 7.598, 17.816], [3.181, 4.518, 17.7], [3.377, 10.906, 18.107], [0.656, 4.486, 17.908], [0.821, 1.494, 17.906], [0.971, 11.05, 18.034], [5.052, 2.963, 17.878], [5.057, 6.012, 17.954], [5.037, 12.693, 18.029], [0.754, 7.401, 18.051], [5.023, 9.142, 18.134], [6.978, 7.511, 19.731], [7.105, 10.954, 19.748], [7.026, 1.456, 19.666], [6.962, 4.444, 19.677], [2.757, 5.955, 19.691], [2.714, 9.096, 19.738], [2.77, 12.728, 19.688], [2.784, 2.989, 19.647], [0.309, 5.985, 19.936], [0.26, 9.214, 19.85], [0.337, 12.566, 19.889], [0.358, 2.966, 19.872], [5.099, 5.997, 20.382], [5.19, 9.227, 20.544], [5.138, 12.585, 20.411], [5.114, 2.943, 20.335], [3.216, 7.576, 21.458], [3.114, 10.919, 21.302], [3.24, 1.418, 21.48], [3.226, 4.468, 21.504], [8.004, 7.599, 21.916], [8.129, 10.888, 22.016], [8.02, 1.391, 21.902], [7.961, 4.472, 21.925], [5.563, 7.476, 22.168], [5.631, 11.003, 22.092], [5.597, 1.462, 22.151], [5.551, 4.435, 22.192], [1.318, 5.983, 22.155], [1.301, 9.132, 22.139], [1.336, 12.63, 22.144], [1.339, 2.974, 22.15], [3.311, 7.556, 23.86], [3.305, 10.982, 23.744], [3.352, 1.387, 23.892], [3.302, 4.451, 23.946], [7.528, 6.007, 23.9], [7.487, 9.086, 23.808], [7.545, 12.658, 23.849], [7.545, 2.979, 23.908], [5.097, 6.038, 24.158], [5.036, 9.268, 23.923], [5.125, 12.51, 24.027], [5.126, 2.92, 24.183], [1.396, 6.027, 24.57], [1.436, 9.199, 24.504], [1.429, 12.542, 24.557], [1.402, 2.962, 24.586]]}}, {"contact_face": "(101)", "contact_strains_percent": [5.1, -5.4], "area_angstrom2": 108.3, "formula": "As32In61Ir64P30Si64", "electron_barrier_eV": 0.1, "hole_barrier_eV": 0.65, "interface_energy_J_per_m2": 1.18, "rough_electron_barriers_at_the_semiconductors_upper_and_lower_faces_from_the_field_in_its_middle_eV": [0.25, -0.06], "k_mesh": [4, 2, 1], "largest_force_eV_per_angstrom": 0.101, "relaxation_settled": true, "thickest_mixed_layer_angstrom": 0.0, "contact_atoms": 128, "contact_atoms_over_3.6_angstrom_from_the_semiconductors": 92, "structure_from_the_learned_potential": {"lattice_angstrom": [[0.0, 8.496, 0.0], [-12.742, -4.248, 0.0], [-2.325, -0.89, 47.547]], "species": ["Ir", "Ir", "Ir", "Ir", "Ir", "Ir", "Ir", "Ir", "Si", "Si", "Si", "Si", "Si", "Si", "Si", "Si", "Si", "Si", "Si", "Si", "Si", "Si", "Si", "Si", "Ir", "Ir", "Ir", "Ir", "Ir", "Ir", "Ir", "Ir", "P", "As", "In", "P", "P", "P", "P", "In", "In", "In", "In", "In", "In", "As", "As", "As", "As", "As", "As", "In", "In", "In", "In", "In", "In", "P", "P", "P", "P", "P", "P", "In", "In", "In", "In", "In", "In", "As", "As", "As", "As", "As", "As", "In", "In", "In", "In", "In", "In", "P", "P", "P", "P", "P", "P", "In", "In", "In", "In", "In", "In", "As", "As", "As", "As", "As", "As", "In", "In", "In", "In", "In", "In", "P", "P", "P", "P", "P", "P", "In", "In", "In", "In", "In", "In", "As", "As", "As", "As", "As", "As", "In", "In", "In", "In", "In", "In", "P", "P", "P", "P", "P", "P", "In", "In", "In", "In", "In", "In", "As", "As", "As", "As", "As", "As", "In", "In", "In", "In", "In", "In", "As", "P", "Ir", "Ir", "Ir", "Ir", "Ir", "Ir", "Ir", "Si", "Ir", "Si", "Si", "Si", "Si", "Si", "Si", "Si", "Si", "Si", "Si", "Si", "Si", "Si", "Si", "Si", "Ir", "Ir", "Ir", "Ir", "Ir", "Ir", "Ir", "Ir", "Ir", "Ir", "Ir", "Ir", "Ir", "Ir", "Ir", "Ir", "Si", "Si", "Si", "Si", "Si", "Si", "Si", "Si", "Si", "Si", "Si", "Si", "Si", "Si", "Si", "Si", "Ir", "Ir", "Ir", "Ir", "Ir", "Ir", "Ir", "Ir", "Ir", "Ir", "Ir", "Ir", "Ir", "Ir", "Ir", "Ir", "Si", "Si", "Si", "Si", "Si", "Si", "Si", "Si", "Si", "Si", "Si", "Si", "Si", "Si", "Si", "Si", "Ir", "Ir", "Ir", "Ir", "Ir", "Ir", "Ir", "Ir"], "cartesian_positions_angstrom": [[-8.038, 4.279, -17.752], [-1.907, 2.238, -17.757], [-1.658, 6.508, -17.696], [-8.291, 0.066, -17.712], [-11.379, 3.355, -17.624], [-5.073, 5.42, -17.627], [-4.788, 1.149, -17.574], [-11.243, -0.865, -17.441], [-7.221, -2.042, -17.53], [-0.766, 0.184, -17.496], [-3.89, -1.063, -17.439], [-10.246, -3.082, -17.407], [-2.787, 4.425, -17.038], [-9.147, 2.221, -17.018], [-5.814, 3.262, -16.77], [-12.218, 1.278, -16.698], [-0.461, 3.257, -16.214], [-6.62, 0.793, -16.164], [-3.448, 2.083, -15.911], [-9.866, 0.072, -15.77], [-1.992, 7.535, -15.544], [-8.423, 5.03, -15.498], [-11.691, 4.397, -15.435], [-5.485, 6.401, -15.439], [-7.692, 2.849, -15.286], [-7.695, -1.24, -15.277], [-1.173, 1.204, -15.185], [-1.436, 5.266, -15.134], [-4.172, 4.277, -15.104], [-4.148, -0.136, -15.068], [-10.593, 2.27, -15.047], [-10.335, -2.169, -14.992], [-3.48, 6.309, -13.919], [-2.103, 3.19, -13.892], [-5.536, 2.185, -13.778], [-12.453, 1.802, -13.67], [-12.245, -2.427, -13.562], [-8.919, 2.249, -13.406], [-8.71, -2.033, -13.306], [-4.192, 0.058, -12.257], [-12.714, 3.927, -12.156], [-4.269, 4.33, -12.086], [-12.532, -0.184, -12.063], [-8.505, 0.141, -11.974], [-8.584, 4.302, -11.916], [-2.125, 0.038, -10.632], [-6.274, -0.002, -10.58], [-2.067, 4.299, -10.579], [-6.371, 4.298, -10.493], [-10.714, 4.198, -10.411], [-10.563, -0.047, -10.361], [-10.627, -2.184, -8.895], [-10.625, 2.103, -8.892], [-6.37, -2.068, -8.938], [-6.351, 2.114, -8.968], [-2.131, 6.418, -8.991], [-2.127, 2.163, -9.001], [-8.495, -2.124, -7.501], [-8.495, 2.124, -7.501], [-4.247, 6.372, -7.501], [-4.247, 2.124, -7.501], [0.0, 6.372, -7.501], [0.0, 2.124, -7.501], [-8.495, 0.0, -6.048], [-8.495, 4.248, -6.048], [-4.247, 0.0, -6.048], [-4.247, 4.248, -6.048], [0.0, 0.0, -6.048], [0.0, 4.248, -6.048], [-10.618, 0.0, -4.501], [-10.618, 4.248, -4.501], [-6.371, 0.0, -4.501], [-6.371, 4.248, -4.501], [-2.124, 0.0, -4.501], [-2.124, 4.248, -4.501], [-10.618, -2.124, -2.952], [-10.618, 2.124, -2.952], [-6.371, -2.124, -2.952], [-6.371, 2.124, -2.952], [-2.124, 6.372, -2.952], [-2.124, 2.124, -2.952], [-8.495, -2.124, -1.5], [-8.495, 2.124, -1.5], [-4.247, 6.372, -1.5], [-4.247, 2.124, -1.5], [0.0, 6.372, -1.5], [0.0, 2.124, -1.5], [-8.495, 0.0, -0.047], [-8.495, 4.248, -0.047], [-4.247, 0.0, -0.047], [-4.247, 4.248, -0.047], [0.0, 0.0, -0.047], [0.0, 4.248, -0.047], [-10.618, 0.0, 1.5], [-10.618, 4.248, 1.5], [-6.371, 0.0, 1.5], [-6.371, 4.248, 1.5], [-2.124, 0.0, 1.5], [-2.124, 4.248, 1.5], [-10.618, -2.124, 3.048], [-10.618, 2.124, 3.048], [-6.371, -2.124, 3.048], [-6.371, 2.124, 3.048], [-2.124, 6.372, 3.048], [-2.124, 2.124, 3.048], [-8.495, -2.124, 4.501], [-8.495, 2.124, 4.501], [-4.247, 6.372, 4.501], [-4.247, 2.124, 4.501], [0.0, 6.372, 4.501], [0.0, 2.124, 4.501], [-8.495, 0.0, 5.954], [-8.495, 4.248, 5.954], [-4.247, 0.0, 5.954], [-4.247, 4.248, 5.954], [0.0, 0.0, 5.954], [0.0, 4.248, 5.954], [-10.618, 0.0, 7.501], [-10.618, 4.248, 7.501], [-6.371, 0.0, 7.501], [-6.371, 4.248, 7.501], [-2.124, 0.0, 7.501], [-2.124, 4.248, 7.501], [-10.607, -2.122, 9.044], [-10.628, 2.123, 9.039], [-6.38, -2.124, 9.039], [-6.364, 2.126, 9.038], [-2.143, 6.371, 9.065], [-2.139, 2.122, 9.071], [-8.493, 2.201, 10.45], [-8.486, -2.006, 10.484], [-12.743, 2.032, 10.506], [-12.725, -2.223, 10.501], [-4.281, 6.342, 10.524], [-4.275, 2.119, 10.543], [-8.454, 4.339, 11.866], [-12.676, -0.11, 11.946], [-8.471, 0.131, 11.957], [-4.379, -0.031, 11.976], [-12.691, 4.144, 11.97], [-4.314, 4.24, 12.033], [-2.179, -0.34, 13.402], [-2.093, 3.914, 13.482], [-10.517, 4.234, 13.467], [-6.459, 4.546, 13.557], [-10.583, 0.069, 13.533], [-6.42, 0.363, 13.626], [-2.17, 1.746, 14.994], [-10.324, -2.116, 15.004], [-1.927, 6.047, 15.028], [-7.003, -1.749, 15.079], [-10.102, 2.162, 15.148], [-6.67, 2.551, 15.295], [-12.566, 3.694, 16.12], [-4.415, 5.588, 16.338], [-8.765, -1.672, 17.247], [-5.46, -0.863, 17.344], [-11.737, -2.632, 17.374], [-8.507, 2.476, 17.332], [-1.891, 0.653, 17.386], [-2.283, 4.899, 17.45], [-5.21, 3.684, 17.467], [-4.294, 1.363, 17.524], [-11.678, 1.744, 17.503], [-7.547, 0.348, 17.556], [-1.015, 2.876, 17.562], [-10.769, -0.448, 17.59], [-9.407, 4.625, 17.958], [-3.172, 7.14, 18.027], [-6.161, 5.676, 18.454], [-12.607, 3.799, 18.545], [-7.038, 3.39, 18.982], [-0.684, 5.682, 19.036], [-10.124, 2.449, 19.088], [-3.806, 4.538, 19.191], [-5.792, 0.262, 19.556], [-8.994, -0.78, 19.554], [-2.561, 1.472, 19.609], [-12.055, -1.749, 19.639], [-8.08, 5.526, 19.764], [-1.766, 7.73, 19.854], [-4.754, 2.322, 19.861], [-10.935, 4.632, 19.89], [-1.488, 3.537, 19.872], [-7.932, 1.289, 19.852], [-11.092, 0.352, 19.929], [-4.651, 6.71, 19.974], [-7.087, 3.581, 21.49], [-10.172, 2.565, 21.564], [-0.728, 5.763, 21.533], [-3.844, 4.618, 21.589], [-7.066, -0.708, 21.54], [-10.173, -1.672, 21.61], [-0.626, 1.473, 21.528], [-3.841, 0.437, 21.633], [-6.029, 5.641, 21.776], [-9.185, 4.659, 21.816], [-12.354, 3.551, 21.742], [-2.872, 6.746, 21.835], [-4.776, 2.523, 22.359], [-7.943, 1.437, 22.305], [-11.096, 0.445, 22.382], [-1.556, 3.581, 22.342], [-8.714, -0.809, 23.277], [-11.908, -1.878, 23.21], [-2.334, 1.298, 23.239], [-5.577, 0.206, 23.199], [-7.446, 4.49, 23.791], [-10.641, 3.48, 23.816], [-1.08, 6.647, 23.791], [-4.284, 5.586, 23.843], [-6.507, 2.324, 23.974], [-9.603, 1.327, 24.03], [-0.092, 4.476, 23.976], [-3.256, 3.421, 24.024], [-6.467, -1.905, 24.028], [-9.57, -2.96, 24.068], [-0.069, 0.241, 24.004], [-3.217, -0.847, 24.071], [-5.584, 0.339, 25.676], [-8.802, -0.69, 25.742], [-11.956, -1.78, 25.687], [-2.405, 1.437, 25.722], [-5.604, 4.591, 25.706], [-8.718, 3.544, 25.796], [-11.992, 2.464, 25.697], [-2.315, 5.68, 25.794], [-4.577, 2.435, 25.9], [-7.735, 1.364, 25.964], [-10.95, 0.314, 25.918], [-1.36, 3.508, 25.961], [-3.249, -0.691, 26.544], [-6.49, -1.781, 26.496], [-9.652, -2.834, 26.549], [-0.127, 0.341, 26.456], [-7.288, 4.452, 27.433], [-10.472, 3.322, 27.343], [-0.906, 6.591, 27.452], [-4.063, 5.464, 27.36], [-5.963, 1.222, 27.913], [-9.23, 0.264, 28.007], [-12.372, -0.916, 27.949], [-2.843, 2.416, 27.963], [-4.983, -0.93, 28.138], [-8.179, -1.91, 28.208], [-11.413, -3.068, 28.156], [-1.768, 0.264, 28.216], [-5.071, 3.396, 28.146], [-8.042, 2.251, 28.247], [-11.462, 1.23, 28.151], [-1.687, 4.406, 28.274]]}, "structure_relaxed_in_r2scan": {"lattice_angstrom": [[0.0, 8.496, 0.0], [-12.742, -4.248, 0.0], [-2.311, -0.953, 47.6]], "species": ["Ir", "Ir", "Ir", "Ir", "Ir", "Ir", "Ir", "Ir", "Si", "Si", "Si", "Si", "Si", "Si", "Si", "Si", "Si", "Si", "Si", "Si", "Si", "Si", "Si", "Si", "Ir", "Ir", "Ir", "Ir", "Ir", "Ir", "Ir", "Ir", "P", "As", "In", "P", "P", "P", "P", "In", "In", "In", "In", "In", "In", "As", "As", "As", "As", "As", "As", "In", "In", "In", "In", "In", "In", "P", "P", "P", "P", "P", "P", "In", "In", "In", "In", "In", "In", "As", "As", "As", "As", "As", "As", "In", "In", "In", "In", "In", "In", "P", "P", "P", "P", "P", "P", "In", "In", "In", "In", "In", "In", "As", "As", "As", "As", "As", "As", "In", "In", "In", "In", "In", "In", "P", "P", "P", "P", "P", "P", "In", "In", "In", "In", "In", "In", "As", "As", "As", "As", "As", "As", "In", "In", "In", "In", "In", "In", "P", "P", "P", "P", "P", "P", "In", "In", "In", "In", "In", "In", "As", "As", "As", "As", "As", "As", "In", "In", "In", "In", "In", "In", "As", "P", "Ir", "Ir", "Ir", "Ir", "Ir", "Ir", "Ir", "Si", "Ir", "Si", "Si", "Si", "Si", "Si", "Si", "Si", "Si", "Si", "Si", "Si", "Si", "Si", "Si", "Si", "Ir", "Ir", "Ir", "Ir", "Ir", "Ir", "Ir", "Ir", "Ir", "Ir", "Ir", "Ir", "Ir", "Ir", "Ir", "Ir", "Si", "Si", "Si", "Si", "Si", "Si", "Si", "Si", "Si", "Si", "Si", "Si", "Si", "Si", "Si", "Si", "Ir", "Ir", "Ir", "Ir", "Ir", "Ir", "Ir", "Ir", "Ir", "Ir", "Ir", "Ir", "Ir", "Ir", "Ir", "Ir", "Si", "Si", "Si", "Si", "Si", "Si", "Si", "Si", "Si", "Si", "Si", "Si", "Si", "Si", "Si", "Si", "Ir", "Ir", "Ir", "Ir", "Ir", "Ir", "Ir", "Ir"], "cartesian_positions_angstrom": [[-7.944, 4.269, -17.77], [-1.944, 2.255, -17.79], [-1.631, 6.521, -17.714], [-8.324, 0.108, -17.695], [-11.423, 3.338, -17.642], [-5.079, 5.407, -17.645], [-4.737, 1.155, -17.604], [-11.258, -0.899, -17.49], [-7.228, -2.009, -17.618], [-0.79, 0.216, -17.535], [-3.885, -1.073, -17.506], [-10.244, -3.125, -17.468], [-2.799, 4.452, -17.074], [-9.204, 2.285, -17.053], [-5.82, 3.227, -16.812], [-12.248, 1.235, -16.769], [-0.476, 3.248, -16.245], [-6.582, 0.765, -16.231], [-3.454, 2.064, -15.891], [-9.916, 0.03, -15.838], [-2.018, 7.554, -15.583], [-8.409, 5.012, -15.574], [-11.684, 4.378, -15.487], [-5.464, 6.374, -15.485], [-7.729, 2.816, -15.299], [-7.648, -1.272, -15.3], [-1.149, 1.217, -15.202], [-1.459, 5.273, -15.149], [-4.177, 4.262, -15.118], [-4.181, -0.148, -15.065], [-10.6, 2.218, -15.035], [-10.294, -2.178, -14.985], [-3.489, 6.283, -13.927], [-2.078, 3.195, -13.898], [-5.58, 2.178, -13.785], [-12.478, 1.802, -13.694], [-12.211, -2.416, -13.582], [-8.933, 2.251, -13.391], [-8.655, -2.012, -13.314], [-4.172, 0.098, -12.285], [-12.706, 3.942, -12.174], [-4.285, 4.316, -12.138], [-12.577, -0.177, -12.06], [-8.524, 0.156, -11.937], [-8.558, 4.309, -11.913], [-2.112, 0.019, -10.631], [-6.268, -0.006, -10.591], [-2.098, 4.28, -10.585], [-6.353, 4.299, -10.497], [-10.703, 4.211, -10.433], [-10.597, -0.043, -10.364], [-10.625, -2.183, -8.896], [-10.622, 2.118, -8.901], [-6.37, -2.069, -8.942], [-6.349, 2.108, -8.98], [-2.135, 6.392, -8.996], [-2.126, 2.144, -9.004], [-8.495, -2.124, -7.501], [-8.495, 2.124, -7.501], [-4.247, 6.372, -7.501], [-4.247, 2.124, -7.501], [0.0, 6.372, -7.501], [0.0, 2.124, -7.501], [-8.495, 0.0, -6.048], [-8.495, 4.248, -6.048], [-4.247, 0.0, -6.048], [-4.247, 4.248, -6.048], [0.0, 0.0, -6.048], [0.0, 4.248, -6.048], [-10.618, 0.0, -4.501], [-10.618, 4.248, -4.501], [-6.371, 0.0, -4.501], [-6.371, 4.248, -4.501], [-2.124, 0.0, -4.501], [-2.124, 4.248, -4.501], [-10.618, -2.124, -2.952], [-10.618, 2.124, -2.952], [-6.371, -2.124, -2.952], [-6.371, 2.124, -2.952], [-2.124, 6.372, -2.952], [-2.124, 2.124, -2.952], [-8.495, -2.124, -1.5], [-8.495, 2.124, -1.5], [-4.247, 6.372, -1.5], [-4.247, 2.124, -1.5], [0.0, 6.372, -1.5], [0.0, 2.124, -1.5], [-8.495, 0.0, -0.047], [-8.495, 4.248, -0.047], [-4.247, 0.0, -0.047], [-4.247, 4.248, -0.047], [0.0, 0.0, -0.047], [0.0, 4.248, -0.047], [-10.618, 0.0, 1.5], [-10.618, 4.248, 1.5], [-6.371, 0.0, 1.5], [-6.371, 4.248, 1.5], [-2.124, 0.0, 1.5], [-2.124, 4.248, 1.5], [-10.618, -2.124, 3.048], [-10.618, 2.124, 3.048], [-6.371, -2.124, 3.048], [-6.371, 2.124, 3.048], [-2.124, 6.372, 3.048], [-2.124, 2.124, 3.048], [-8.495, -2.124, 4.501], [-8.495, 2.124, 4.501], [-4.247, 6.372, 4.501], [-4.247, 2.124, 4.501], [0.0, 6.372, 4.501], [0.0, 2.124, 4.501], [-8.495, 0.0, 5.954], [-8.495, 4.248, 5.954], [-4.247, 0.0, 5.954], [-4.247, 4.248, 5.954], [0.0, 0.0, 5.954], [0.0, 4.248, 5.954], [-10.618, 0.0, 7.501], [-10.618, 4.248, 7.501], [-6.371, 0.0, 7.501], [-6.371, 4.248, 7.501], [-2.124, 0.0, 7.501], [-2.124, 4.248, 7.501], [-10.6, -2.122, 9.048], [-10.623, 2.122, 9.043], [-6.388, -2.124, 9.04], [-6.368, 2.123, 9.041], [-2.145, 6.372, 9.06], [-2.143, 2.124, 9.07], [-8.493, 2.205, 10.462], [-8.487, -2.01, 10.5], [-12.749, 2.052, 10.493], [-12.728, -2.206, 10.488], [-4.283, 6.342, 10.509], [-4.276, 2.125, 10.532], [-8.453, 4.339, 11.899], [-12.698, -0.09, 11.926], [-8.48, 0.135, 11.975], [-4.371, -0.032, 11.954], [-12.697, 4.165, 11.953], [-4.341, 4.25, 12.019], [-2.175, -0.304, 13.394], [-2.113, 3.952, 13.46], [-10.542, 4.243, 13.472], [-6.454, 4.549, 13.594], [-10.618, 0.086, 13.527], [-6.402, 0.381, 13.602], [-2.218, 1.787, 14.991], [-10.405, -2.096, 15.013], [-1.936, 6.081, 15.013], [-6.987, -1.713, 15.103], [-10.138, 2.177, 15.154], [-6.597, 2.539, 15.341], [-12.623, 3.734, 16.138], [-4.41, 5.602, 16.358], [-8.806, -1.612, 17.223], [-5.377, -0.869, 17.361], [-11.76, -2.643, 17.391], [-8.534, 2.501, 17.317], [-1.943, 0.677, 17.382], [-2.286, 4.906, 17.432], [-5.193, 3.709, 17.467], [-4.299, 1.42, 17.579], [-11.714, 1.741, 17.484], [-7.523, 0.351, 17.576], [-1.047, 2.865, 17.622], [-10.827, -0.456, 17.636], [-9.402, 4.67, 17.927], [-3.096, 7.12, 18.065], [-6.145, 5.716, 18.506], [-12.624, 3.816, 18.565], [-7.037, 3.41, 18.981], [-0.703, 5.71, 19.072], [-10.139, 2.45, 19.085], [-3.768, 4.505, 19.232], [-5.759, 0.252, 19.566], [-9.024, -0.741, 19.551], [-2.6, 1.516, 19.639], [-12.056, -1.767, 19.643], [-8.112, 5.539, 19.746], [-1.788, 7.78, 19.909], [-4.824, 2.358, 19.886], [-10.907, 4.623, 19.901], [-1.466, 3.556, 19.904], [-7.893, 1.282, 19.827], [-11.16, 0.369, 19.91], [-4.592, 6.712, 19.983], [-7.135, 3.583, 21.489], [-10.11, 2.531, 21.557], [-0.729, 5.779, 21.557], [-3.794, 4.635, 21.616], [-7.058, -0.734, 21.51], [-10.147, -1.654, 21.583], [-0.525, 1.501, 21.548], [-3.876, 0.45, 21.637], [-6.002, 5.614, 21.804], [-9.213, 4.673, 21.841], [-12.318, 3.553, 21.775], [-2.858, 6.781, 21.886], [-4.828, 2.539, 22.368], [-7.954, 1.41, 22.283], [-11.112, 0.449, 22.356], [-1.539, 3.578, 22.389], [-8.698, -0.83, 23.312], [-11.847, -1.874, 23.276], [-2.309, 1.282, 23.232], [-5.567, 0.197, 23.245], [-7.47, 4.463, 23.786], [-10.634, 3.441, 23.828], [-1.065, 6.636, 23.807], [-4.289, 5.57, 23.867], [-6.57, 2.286, 23.996], [-9.603, 1.29, 24.054], [-0.05, 4.467, 24.014], [-3.29, 3.385, 24.032], [-6.499, -1.913, 24.028], [-9.596, -2.967, 24.08], [-0.053, 0.24, 24.029], [-3.214, -0.858, 24.094], [-5.527, 0.31, 25.694], [-8.8, -0.73, 25.78], [-11.879, -1.807, 25.738], [-2.408, 1.404, 25.737], [-5.622, 4.567, 25.703], [-8.69, 3.522, 25.811], [-11.978, 2.454, 25.735], [-2.245, 5.646, 25.792], [-4.57, 2.434, 25.919], [-7.714, 1.325, 26.008], [-10.929, 0.32, 25.961], [-1.321, 3.46, 25.99], [-3.254, -0.748, 26.546], [-6.494, -1.802, 26.49], [-9.653, -2.878, 26.571], [-0.136, 0.328, 26.472], [-7.284, 4.433, 27.461], [-10.431, 3.283, 27.382], [-0.895, 6.566, 27.479], [-4.024, 5.404, 27.365], [-5.942, 1.159, 27.918], [-9.229, 0.233, 28.027], [-12.365, -0.97, 27.971], [-2.854, 2.369, 27.962], [-4.98, -0.996, 28.16], [-8.168, -1.938, 28.262], [-11.41, -3.116, 28.224], [-1.779, 0.214, 28.242], [-5.113, 3.371, 28.165], [-8.009, 2.21, 28.271], [-11.491, 1.203, 28.198], [-1.682, 4.364, 28.291]]}}], "notes_on_the_results": {"notes": ["at electron barriers under 0.10 eV the Fermi level is inside r²SCAN's own conduction band, whose electrons may hold the barrier up", "the search could add or remove atoms at the chemical potentials given, as if from a reservoir, and the interface energy includes what that gained; had the two crystals been their only source, with pure elements left over or the alloy's proportions shifted, the same cells would give 1.35 J/m², or less if those elements reacted in turn", "the learned potential has this contact's own cell up to 5% from r²SCAN's, so its choice of cells, and the strain energy that the interface energy rests on, are less sure", "along (001) this ordered alloy is a stack of pure planes, and the search tried only three of each face's four endings, so which parent compound's layer meets the contact, and a surplus of up to a plane, may come from that limit or from only a slight preference"]}, "run_times": ["structure search with the learned potential PET-MAD, 5 runs (70 to 251 atoms): 334 to 1,649 s each on 16 vCPUs (AMD EPYC, Intel Xeon).", "r²SCAN relaxation in our DFT code, 2 runs (221 to 251 atoms): 492 to 639 s each on 60 vCPUs (AMD EPYC).", "r²SCAN single point in our DFT code (221 atoms): 478 s on 60 vCPUs (AMD EPYC).", "r²SCAN single point in our DFT code (251 atoms): 359 s on 60 vCPUs (AMD EPYC)."]}